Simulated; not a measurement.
{"formula": "RbNaPuCl6", "space_group": "P-31c", "property": "magnetic ground state among collinear orders", "method": {"name": "r²SCAN+rVV10", "program": "dft", "known_error": "On compounds of Ce, Yb and the actinides in our tests, it told rightly whether a magnet has a net moment or is an antiferromagnet in 29 of 41, and gave moments to 30 of 43 that have no magnetic order."}, "notes": ["The moments are spins alone, and a site's is that within a sphere whose radius is about 0.4 of its atom's shortest bond.", "The values with spin–orbit coupling rest on a further run, with no atom moved and the spins started along c. All the others leave it out. A small change in an actinide's spin doesn't show that the coupling matters little.", "A partly filled 5f shell has several states in r²SCAN, and a calculation can end in one that is up to 0.1 eV per atom above the lowest, with another gap and another ranking of the magnetic orders.", "The moments on plutonium are the spins alone, without the orbital moment, which opposes the spin and is usually as large or larger. The real moments on plutonium, and their order, may be quite different, or they may vanish.", "r²SCAN puts the filled 5f levels of plutonium too high and the empty ones too low, so the real gap may be much wider than r²SCAN's, as it was by 1.5 to 2 eV in our tests of three dioxides."], "caution": "Some of these results are doubtful; see the notes after them.", "values": {"magnetic_order": "ferromagnetic", "kind_of_order_is_decided_in_this_method": false, "net_moment_μB_per_formula_unit": 4.0, "magnetisation_T": 0.16, "site_moments_μB": {"Pu": 3.85}, "with_spin_orbit": {"sizes_of_spin_moments_μB": {"Pu": 3.67}, "net_spin_moment_μB_per_formula_unit": 3.86}, "without_it_on_the_same_k_points": {"sizes_of_spin_moments_μB": {"Pu": 3.85}, "net_spin_moment_μB_per_formula_unit": 4.0}, "list_of_orders_from_another_structure_or_filling": [{"order": "spins opposed in 2/3 of the Pu–Pu pairs at 7.07 Å and half at 7.88 Å", "energy_meV_per_magnetic_atom": -221}, {"order": "spins opposed in 2/3 of the Pu–Pu pairs at 7.07 Å and 2/3 at 7.88 Å", "energy_meV_per_magnetic_atom": -221}, {"order": "spins opposed in 2/3 of the Pu–Pu pairs at 7.07 Å and 1/3 at 7.88 Å", "energy_meV_per_magnetic_atom": -221}, {"order": "parallel spins", "energy_meV_per_magnetic_atom": 0}]}, "structure": {"cell": {"a": 7.073, "c": 13.474}, "sites": [["Rb", "2b", 0, 0, 0], ["Na", "2c", "1/3", "2/3", 0.25], ["Pu", "2d", "2/3", "1/3", 0.25], ["Cl", "12i", 0.0178, 0.38, 0.6395]], "relaxed_in": "r²SCAN+rVV10", "starting_structure": "a calculated one from the Alexandria database"}, "ground_state": {"method": "r²SCAN+rVV10", "program": "dft", "energy_above_hull_meV_per_atom": 24}, "notes_on_the_results": {"notes": ["A run with spin–orbit coupling can settle in several states, so it was started both afresh and from the saved density of a run without the coupling. The start from the density gives the values with the coupling, since it ended 6 meV per Pu atom below the fresh start, which had a gap of 1.33 eV. These starts can't rule out a still lower state. Each run that read the density was on the DFT code, and its time includes a repeat of the run that saved it.", "By their coarse meshes of k-points, the list's energies can be several meV off.", "The magnetic order is undecided, since the lowest states are too close to rank with confidence. One of them has opposed spins and no net moment, and the values are for another.", "This is the lowest state found from six collinear starts. The list's distances and energies, per Pu, are from rougher runs with fewer k-points, on the structure to which parallel spins first relaxed. With the two compared states relaxed and with the full k-points, the best other state (spins opposed in none of the pairs at 7.07 Å and all at 7.88 Å) lies within 0.1 meV per Pu of it. The list leaves out further states, from 0.0 up.", "Parallel spins gain 236 meV per Pu by a distortion that changes the crystal's symmetry, to which an opposed order led, and the comparison allows for that. Much of that gain may come from another filling of the f orbitals, and not from the atoms' moves.", "A distortion to a lower symmetry strains the crystal by up to 1.6% and shifts atoms by up to 0.05 Å, which is averaged out in the structure that is given.", "The list is from before parallel spins gained 236 meV per Pu, so its differences hold much of that gain, and aren't couplings of the spins."]}}